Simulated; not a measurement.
{"formula": "ScB2", "space_group": "P6/mmm", "property": "vacancy", "of": {"defect": "Sc vacancy", "charge": 0}, "method": {"name": "r²SCAN supercell, relaxed in a fixed cell", "program": "dft", "known_error": "In 25 pure metals the vacancy's energy was 0.3 eV from the measured one on average and up to 1.1 eV off; no alloy or metallic compound was checked, and of magnetic compounds only two oxides, whose O vacancies were 0.3 and 0.9 eV too high."}, "notes": ["It is in a supercell of 81 atoms that repeats every 9.4 Å.", "In the compound the chemical potential of Sc is at most its element's, and wherever it is lower, the vacancy costs less by as much."], "structure": {"cell": {"a": 3.142, "c": 3.526}, "sites": [["Sc", "1a", 0, 0, 0], ["B", "2d", "1/3", "2/3", 0.5]], "relaxed_in": "r²SCAN", "starting_structure": "a measured one from the Crystallography Open Database"}, "values": {"formation_energy_with_its_atom_put_in_its_element_eV": 5.21, "the_same_with_no_atom_moved_eV": 5.38, "element_as": "hcp Sc (space group P6_3/mmc, ferromagnetic in r²SCAN, unlike the real metal; the moments lower it by about 40 meV per atom)", "change_of_net_moment_muB": 0.0}, "ground_state": {"method": "r²SCAN", "program": "dft", "energy_above_hull_meV_per_atom": 0, "magnetic_order": "none"}, "notes_on_the_results": {"notes": ["Relaxing moves the nearest atoms: 12 B by 0.03 Å outwards on average.", "A learned potential (PET-OMat) gave DFT its first guess, and found no other low minimum by pushing the atoms around this vacancy."]}, "run_times": {"this_property": ["The learned potential PET-OMat, relaxations of a supercell with a vacancy (80 atoms, 1 defect position): 28 s on 16 vCPUs (AMD EPYC).", "r²SCAN relaxation in a fixed cell, 2 runs (3×3×3 k-mesh, 4 steps): 37 s (80 atoms) and 78 s (81 atoms) on 16 vCPUs (AMD EPYC).", "r²SCAN single point, 4 runs (80 atoms): from 17 s (3×3×3 k-mesh) to 68 s (3×3×3 k-mesh, spin-polarised) on 16 vCPUs, summing to 2.7 min.", "r²SCAN single point, 2 runs (3 atoms): 2 s (9×9×9 k-mesh) and 4 s (18×18×18 k-mesh) on 4 vCPUs (AMD EPYC).", "Together these used 82 vCPU-minutes.", "Its runs, timed or not, include those on the perfect crystal, but not any shared ones behind its element's energy."]}}